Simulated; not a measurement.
{"formula": "LiCu5Br6", "space_group": "P3m1", "property": "relaxed structure and formation energy", "method": {"name": "r²SCAN+rVV10", "program": "dft", "known_error": "On layered crystals in our tests, it missed measured formation enthalpies by 0.08 eV per atom and volumes by 1.9% on average. Its competing phases and elements may have used any of our builds. Put on one zero, their energies agreed within 0.13 meV per atom in nine of ten, but about one magnetic run in fifty ended in another state."}, "notes": ["A learned potential took the relaxation's first steps, and DFT finished it. No distortion of lower symmetry was looked for, except any that an order of spins or orbitals brings, so the crystal may be unstable against one.", "The hull is built from a list of measured and predicted phases of these elements, in the same method. Most of those were relaxed by a learned potential and then loosely by DFT, which in a few left the potential's cell as it was.", "In our tests the cohesive energies of 22 transition metals missed by 0.4 eV per atom on average, and a compound carries its elements' errors in proportion.", "A label such as Cu1 counts that element's sites, in the structure's order.", "The formation energy is relative to bcc Li, fcc Cu and solid Br₂.", "Our list of phases has no other structure of this formula, so none was compared.", "r²SCAN binds monovalent Cu in halides too weakly against divalent Cu and the metal, by 0.3 to 0.5 eV for each Cu atom in our tests against measurement. So it makes the real CuCl, CuBr and CuI unstable, and halides with less Cu too stable.", "r²SCAN+rVV10 puts Cu's and Ag's filled d levels too high, so such a compound's gap is typically 1 to 2 eV too narrow, and can close."], "values": {"formation_energy_eV_per_atom": -0.528, "energy_above_hull_meV_per_atom": 57, "cohesive_energy_eV_per_atom": 3.13, "band_gap_eV": 1.46, "gap_is_direct": true, "least_direct_gap_eV": 1.46, "density_g_per_cm3": 5.06, "volume_Å3_per_atom": 21.98, "magnetic_order": "none", "dimensions_of_bonding": 2, "is_polar": true, "nearest_neighbours_Å": {"Li–Br": 2.4, "Cu–Br": 2.43}, "neighbours": {"Li": "4 Br (3 at 2.40 and 1 at 2.56 Å) and 3 Cu at 2.83 Å [LiBr₄ tetrahedron]", "Cu1, Cu2, Cu3 and Cu4": "4 Br at 2.44 to 2.52 Å and 3 Cu at 2.64 Å [CuBr₄ tetrahedron, angles 102 to 116°]", "Cu5": "4 Br (3 at 2.43 and 1 at 2.48 Å) and 3 Li at 2.83 Å [CuBr₄ tetrahedron]", "Br1, Br2, Br4 and Br5": "4 Cu at 2.44 to 2.52 Å", "Br3": "3 Cu at 2.43 Å and 1 Li at 2.56 Å", "Br6": "3 Li at 2.40 Å and 1 Cu at 2.48 Å"}, "shortest_distances_of_other_pairs_Å": {"Li–Li": 3.93}, "lowest_mixture_of_other_formulas": [{"formula": "Cu3Br4", "space_group": "P-43m", "share_of_atoms": 0.729, "formation_energy_eV_per_atom": -0.405, "structure_is_from": "OQMD"}, {"formula": "LiBr", "space_group": "Fm-3m", "share_of_atoms": 0.167, "formation_energy_eV_per_atom": -1.736, "structure_is_from": "the Materials Project"}, {"formula": "Cu", "share_of_atoms": 0.104}], "energy_above_that_mixture_meV_per_atom": 57}, "structure": {"cell": {"a": 3.931, "c": 19.708}, "sites": [["Li", "1a", 0, 0, 0], ["Cu", "1a", 0, 0, 0.3232], ["Cu", "1a", 0, 0, 0.6587], ["Cu", "1b", "1/3", "2/3", 0.2549], ["Cu", "1b", "1/3", "2/3", 0.5906], ["Cu", "1c", "2/3", "1/3", 0.9143], ["Br", "1a", 0, 0, 0.1992], ["Br", "1a", 0, 0, 0.5347], ["Br", "1a", 0, 0, 0.87], ["Br", "1b", "1/3", "2/3", 0.3789], ["Br", "1b", "1/3", "2/3", 0.7145], ["Br", "1c", "2/3", "1/3", 0.0404]], "relaxed_in": "r²SCAN+rVV10", "before_relaxation": {"source": "a calculated one, made by putting other elements into a structure from the Materials Project or the Crystallography Open Database and relaxing it with the learned potential PET-OMat", "space_group": "P3m1", "cell": {"a": 3.998, "c": 20.908}, "sites": [["Li", "1a", 0, 0, 0], ["Cu", "1a", 0, 0, 0.3236], ["Cu", "1a", 0, 0, 0.6575], ["Cu", "1b", "1/3", "2/3", 0.2588], ["Cu", "1b", "1/3", "2/3", 0.5931], ["Cu", "1c", "2/3", "1/3", 0.918], ["Br", "1a", 0, 0, 0.2057], ["Br", "1a", 0, 0, 0.5397], ["Br", "1a", 0, 0, 0.8762], ["Br", "1b", "1/3", "2/3", 0.3766], ["Br", "1b", "1/3", "2/3", 0.7108], ["Br", "1c", "2/3", "1/3", 0.0379]]}}, "notes_on_the_results": {"notes": ["Through its 4 Br, Li shares edges with 3 Cu, and corners with 6 Li (Li–Br–Li 110°). Through their 4 Br, Cu1 to Cu4 each share edges with 3 Cu, and corners with 6 Cu (Cu–Br–Cu 102°). Through its 4 Br, Cu5 shares edges with 3 Li, and corners with 6 Cu (Cu–Br–Cu 108°).", "The strongest bonds, judged by their lengths, form layers, and the shortest contact between those is Br–Br at 3.81 Å.", "No moments survive from a start with parallel spins.", "The band gap is direct, at Γ."]}, "run_times": {"relaxation_and_ground_state": ["r²SCAN+rVV10 single point (12 atoms, 36 k-points, spin-polarised): 23 s on 4 vCPUs (Intel Xeon).", "r²SCAN+rVV10 relaxation (12 atoms, 36 k-points, 7 steps): 28 s on 4 vCPUs (Intel Xeon).", "r²SCAN+rVV10 relaxation (12 atoms, 200 k-points, 2 steps): 6 s on 16 vCPUs (AMD EPYC).", "r²SCAN+rVV10 single point with band energies (12 atoms, 36 k-points, bands at 55 k-points): 6 s on 16 vCPUs (AMD EPYC).", "r²SCAN+rVV10 single point with band energies (12 atoms, 36 k-points, bands at 3 k-points): 14 s on 4 vCPUs (Intel Xeon).", "Together these used 7.5 vCPU-minutes."]}}